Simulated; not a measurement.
{"property": "capture of carriers at a defect's level", "host": "β-Ga₂O₃", "formula": "Ga2O3", "space_group": "C2/m", "defect": "C on a site of O next to Fe on a site of Ga", "symbol": "C_O–Fe_Ga", "level": "(0/-1)", "lies_on": "site 2 of Ga's 2 kinds (6 O at a mean 2.00 Å in the crystal) and site 3 of O's 3 kinds (3 Ga at a mean 1.87 Å in the crystal)", "series": ["Capture at the levels of C_O–Fe_Ga in β-Ga₂O₃", "Capture at the (0/-1) level of C_O in β-Ga₂O₃, alone and with a neighbouring defect", "Capture at the (0/-1) level of Fe_Ga in β-Ga₂O₃, alone and with a neighbouring defect"], "method": "Every value is calculated by DFT, and not measured, in our plane-wave PAW DFT code. Each is under its method's name: the screened hybrid HSE06; DD-r²SCAN, which is r²SCAN with a share of 1/ε∞ = 0.265 of unscreened exact exchange; the middle-range hybrid HISS; or plain r²SCAN, whose gap is too narrow. The cell has 170 sites, on r²SCAN's lattice, with one mean-value k-point and smooth cutoffs centred on 510 eV (HSE06 and HISS) and 540 eV (DD-r²SCAN and r²SCAN). Each charge's start came from a search of many sites, shapes and spins in r²SCAN and HSE06, on an earlier build. HSE06 relaxed those starts. To find two states that a downhill path joins, one charge's structure is then given the other charge and relaxed. Each method relaxed both states at those spins, and followed each along the line through the minima, with closed shells kept unpolarised. Lower electronic states were searched for at both minima's structures, and not at the other points. The points take a looser SCF tolerance than the default, which moved a test's energy by under 0.2 meV. Where the carrier leaves its orbital on the defect, the difference of the two curves is extended as a straight line. Levels have Kumagai and Oba's correction (Phys. Rev. B 89, 195205), and count from that method's own band edges. The ions beyond the cell are added, as a second vibration that a point charge displaces, to the relaxation energies, Huang–Rhys factors, light, barriers and cross-sections. Cross-sections follow Alkauskas, Yan and Van de Walle (Phys. Rev. B 90, 075202), on each method's anharmonic curves. All take HSE06's electron–phonon coupling with the bands within 26 meV of the edge, uncorrected for the cell's charge, and a point charge's Sommerfeld factor at HSE06's harmonic mean mass. That analysis is by our own code. There is no spin–orbit coupling, dispersion term, vibrational entropy or narrowing of the gap by vibrations.", "lab_check": {"result": "This kind missed most of the marks that were set before it was compared with measurements. Only its levels passed. The figures are HSE06's, mostly for Si, Ge and GaN, and no gate oxide or silicon nitride was checked.", "levels": "Passed in HSE06 and DD-r²SCAN, and missed in the other two. 55 of 57 were found, and missed by 0.13 eV on average (10% of the gap), and by up to 0.67. DD-r²SCAN's missed by 0.13, HISS's by 0.18 and r²SCAN's by 0.28. Differences within a host missed by 0.14 eV, which is 90% of their mean size, though those over 0.2 eV had the right sign in 93% of pairs. The only three in oxides (Ga₂O₃ and ZnO) were all about 0.4 eV too shallow (34 to 71% of their depth). HSE06's gaps of GaN and AlN are 8% too narrow, and the other hybrids' 5 to 16% too wide. Oxides' gaps may be further off.", "relaxation_energies": "Missed. 20 were too large by 0.17 eV on average (53% of the measured mean), as an offset and not a factor, and the other hybrids' were larger still. In GaN about 0.07 eV of that comes from how the measured ones are defined. Changes within a host were good to 28%, and those over 0.1 eV had the right sign in 96% of pairs. Ten phonon energies were 37% too low, largely as they leave out the ions beyond the cell.", "light": "Missed. All 16 energies were too low, by 0.45 eV on average (17%; DD-r²SCAN's missed by 12% and HISS's by 11%) and by up to 1.3 in ZnO, though changes over 0.2 eV within a host all had the right sign. Ten widths in GaN were within 11% on average, but their order was unreliable.", "cross_sections": "Missed badly. 30 of 44 got a value. The 16 that release under three times their relaxation energy were off by a median factor of 10, and by up to 10⁵. The other 14 were off by a median factor of about 6,000, and by up to 10¹⁰ or more, nearly all too low, as were all 7 at attractive centres.", "barriers": "Missed. The cross-sections' own had a value for only 11, which missed by 0.02 eV on average, or as much as their size. Of the 16 classical barriers on the curves, 8 were under 0.1 eV, and the rest were 0.12 to 2.3 eV. So a high barrier or a small cross-section here doesn't show that the real capture is slow."}, "known_error": "A random sample, of 69 levels of 25 defects, was repeated in HSE06 in a cell about twice as large, at one k-point. In gaps over 2 eV the levels moved by 0.3% of the gap on average, the relaxation energies by 1.5% of their mean and the barriers by 5% of theirs. In narrower gaps those were 1.3%, 7% and 27%, the last mostly in a few cases. Cross-sections typically moved under twofold, but at worst by over 10⁵ (in Ge). By the later, fuller set of those repeats, about one in nine distances between the minima, and one in seven Huang–Rhys factors, moved by 10% or more. Searching 26 crossings in all coordinates changed their barriers by about 20% of their mean, and lowered 5 by over 0.1 eV. In a small cell, VASP's HSE06 repeated 172 sums of the two relaxation energies to 0.3% of their mean in the wider gaps, and to 0.5% in the narrower. In one more it ended in another electronic state, and was 55% higher. A barrier that rests on an extended curve is rough. Searching 61 defects again, with three times the random moves, found a lower state at 7 of their 183 stable charges (4%).", "definitions": "Q is the mass-weighted distance along the straight line from the higher charge's minimum (x = 0) to the lower's (x = 1). A charge's relaxation energy is its energy at the other's structure above its own minimum. Its phonon energy is from the cell's curvature along Q about that minimum, and its Huang–Rhys factor counts the phonons in its relaxation. A barrier on the curves is the least classical energy at which the two states meet, with the carrier at its band's edge. Tunnelling or a crossing off the line can make a real activation energy far lower, and a repulsive centre's field adds to it. Marcus's is (released − λ)²/4λ, for the mean relaxation energy λ, where the two are within twofold. A capture is inverted if it releases more than the final charge's relaxation energy. Light's energies are vertical ones, between the level and that band's edge. They're given where they lie in the gap and both charges keep the carrier on the defect, and don't show that it glows. A width is at half height, for a Gaussian. It takes one vibration along the line for all those in the cell, and so is narrower than they would give wherever soft and stiff ones both take part. A cross-section is for direct capture by many phonons alone, into one final structure, and is the coefficient over √(3kT/m), with the density-of-states mass. It leaves out capture through excited or hydrogen-like states, other vibrations, Auger capture and light, so a real one can be far larger. The carrier is taken to be in its band, though many oxides trap holes by themselves. A host's atom between the sites, with an empty site beside it, has sometimes just swung aside by about 1 Å, with its bonds whole. A small v is a vacancy.", "notes_with_values_in_HSE06_unless_they_name_another_method": ["In this host HSE06 traps a hole with no defect, about 0.24 eV from its band's edge. So a defect binds one only by as much as its level is deeper than that.", "Some of these results are doubtful; see the notes after them."], "band_gap_eV": {"HSE06": 4.21, "DD-r²SCAN": 5.54, "HISS": 5.39, "r²SCAN": 3.02}, "level_above_valence_band_eV": {"HSE06": 3.42, "DD-r²SCAN": 4.01, "HISS": 4.06, "r²SCAN": 2.26}, "distance_between_the_minima_u½Å": {"HSE06": 4.02, "DD-r²SCAN": 3.98, "HISS": 4.08, "r²SCAN": 3.85}, "longest_move_of_an_atom_Å": {"HSE06": 0.62, "DD-r²SCAN": 0.59, "HISS": 0.61, "r²SCAN": 0.57}, "part_of_each_relaxation_energy_from_ions_beyond_the_cell_eV": 0.3, "states": [{"charge": 0, "net_spin_μB": 5, "structure_in_HSE06": "One C lies 0.65 Å from a 3-fold site of O, with 1 O at 1.56 Å, 2 Ga at 1.94 Å and 1 Fe at 2.03 Å. One Fe lies on a 6-fold site of Ga, with 5 O at 1.97 to 2.20 Å and 1 C at 2.03 Å. Those two atoms are 2.03 Å apart.", "relaxation_energy_eV": {"HSE06": 1.74, "DD-r²SCAN": 1.59, "HISS": 1.79, "r²SCAN": 1.22}, "phonon_energy_meV": {"HSE06": 72, "DD-r²SCAN": 68, "HISS": 74, "r²SCAN": 63}, "Huang_Rhys_factor": {"HSE06": 24.0, "DD-r²SCAN": 23.0, "HISS": 24.0, "r²SCAN": 18.0}}, {"charge": -1, "net_spin_μB": 4, "structure_in_HSE06": "One C lies on a 3-fold site of O, with 1 Fe at 1.85 Å and 2 Ga at 1.89 Å. One Fe lies on a 6-fold site of Ga, with 1 C at 1.85 Å and 5 O at 2.02 to 2.22 Å. Those two atoms are 1.85 Å apart.", "relaxation_is_a_rough_one_from_an_extended_curve_in": "r²SCAN", "relaxation_energy_eV": {"HSE06": 1.57, "DD-r²SCAN": 1.84, "HISS": 1.38, "r²SCAN": 2.04}, "phonon_energy_meV": {"HSE06": 34, "DD-r²SCAN": 36, "HISS": 36, "r²SCAN": 34}, "Huang_Rhys_factor": {"HSE06": 42.0, "DD-r²SCAN": 47.0, "HISS": 34.0, "r²SCAN": 55.0}}], "electron_capture": {"reaction": "C_O–Fe_Ga(0) + e⁻ → C_O–Fe_Ga(-1)", "centre": "neutral", "energy_released_eV": {"HSE06": 0.79, "DD-r²SCAN": 1.54, "HISS": 1.33, "r²SCAN": 0.76}, "barrier_rests_on_an_extended_curve_in": "HSE06, DD-r²SCAN, HISS and r²SCAN", "barrier_on_the_curves_eV": {"HISS": 0.02}, "Marcus's_barrier_eV": {"HSE06": 0.11, "DD-r²SCAN": 0.0, "HISS": 0.01, "r²SCAN": 0.12}, "absorbed_light_that_frees_the_carrier_eV": {"HSE06": 2.53, "DD-r²SCAN": 3.12, "HISS": 3.12, "r²SCAN": 1.98}, "direct_multiphonon_cross_section_at_300_K_cm²": {"HSE06": 7.5e-20, "DD-r²SCAN": 7e-17, "HISS": 1.1e-14, "r²SCAN": 1e-19}, "its_range_among_the_hybrids_in_decades": 5.2, "in_HSE06": {"coupling_eV_per_u½Å": 0.025, "coupling_taken_at": "C_O–Fe_Ga(-1)", "Sommerfeld_factor_at_300_K": 1.0, "coefficient_at_300_K_cm³_per_s": 1.7e-12, "cross_section_cm²": {"150 K": 7.8e-23, "450 K": 1.9e-18}, "its_activation_energy_near_300_K_eV": 0.23}}, "hole_capture": {"reaction": "C_O–Fe_Ga(-1) + h⁺ → C_O–Fe_Ga(0)", "centre": "attractive", "energy_released_eV": {"HSE06": 3.42, "DD-r²SCAN": 4.01, "HISS": 4.06, "r²SCAN": 2.26}, "barrier_on_the_curves_eV": {"HSE06": "not found, as the level stops moving", "DD-r²SCAN": "not found, as the level stops moving", "HISS": "not found, as the level stops moving", "r²SCAN": "not found, as the level stops moving"}, "Marcus's_barrier_eV": {"HSE06": 0.47, "DD-r²SCAN": 0.77, "HISS": 0.97, "r²SCAN": 0.06}, "emitted_light_eV": {"HSE06": 1.68, "DD-r²SCAN": 2.42, "HISS": 2.27, "r²SCAN": 1.04}, "its_width_at_0_K_eV": {"HSE06": 0.43, "DD-r²SCAN": 0.42, "HISS": 0.43, "r²SCAN": 0.39}, "no_cross_section": "The curves give none."}, "agreement_between_methods": {"the_level_lies": {"in the gap's upper half": "HSE06, DD-r²SCAN, HISS and r²SCAN"}, "the_electron's_capture_is": {"not inverted": "HSE06, DD-r²SCAN, HISS and r²SCAN"}, "the_hole's_capture_is": {"inverted": "HSE06, DD-r²SCAN, HISS and r²SCAN"}, "range_of_λ_among_the_hybrids_as_percent_of_its_mean": 8}, "atoms_in_HSE06": {"orbital_that_takes_the_carrier": "By Löwdin's projections at x = 0.5 and one k-point, which can make like atoms differ, it has 41% on Fe1 (mostly d), 34% on C1 (mostly p) and 10% on O1 (mostly p), and 1% on the half of the atoms that is furthest from the defect.", "bonds_and_near_distances_that_change_most_Å_from_0_to_-1": ["O1–C1 1.563 → 2.728", "Ga5–O1 2.200 → 1.949", "C1–Fe1 2.029 → 1.855", "Ga4–O1 1.973 → 1.846", "Ga3–O1 1.969 → 1.846", "Ga5–O8 1.938 → 2.001"], "columns": "atom | place at x = 0, in Å from the defect's middle | move to x = 1, in Å | moments at x = 0 and 1, in μB | Bader charges likewise", "nearest_atoms": ["C1 | -1.00 0.00 0.17 | 0.12 0.00 -0.60 | 0.18 -0.35 | -0.79 -1.21", "Fe1 | 1.00 0.00 -0.17 | -0.04 0.00 -0.03 | 4.14 3.97 | 1.79 1.70", "O1 | -1.34 0.00 1.69 | -0.16 0.00 0.53 | 0.02 -0.03 | -1.20 -1.33", "Ga1 | -1.89 1.51 -0.67 | -0.04 0.03 -0.09 | 0.03 0.00 | 1.77 1.77", "Ga2 | -1.89 -1.51 -0.68 | -0.04 -0.03 -0.08 | 0.03 0.00 | 1.77 1.77", "O2 | 1.33 -1.56 -1.32 | 0.11 -0.04 -0.01 | 0.13 0.10 | -1.33 -1.33", "O3 | 1.33 1.56 -1.32 | 0.11 0.04 -0.01 | 0.13 0.10 | -1.33 -1.33", "O4 | 2.91 0.00 0.58 | 0.00 0.00 0.01 | 0.08 0.05 | -1.35 -1.35", "O5 | 0.90 -1.64 1.30 | -0.04 0.01 0.01 | 0.07 0.06 | -1.34 -1.35", "O6 | 0.90 1.63 1.30 | -0.04 -0.01 0.01 | 0.07 0.06 | -1.34 -1.35", "Ga3 | -0.47 -1.57 2.50 | -0.05 0.04 0.04 | 0.01 0.00 | 1.97 1.98", "Ga4 | -0.47 1.57 2.51 | -0.05 -0.05 0.03 | 0.01 0.00 | 1.97 1.98", "Ga5 | -3.54 0.00 1.87 | 0.10 0.00 0.06 | 0.00 0.00 | 2.03 2.04", "O7 | -2.34 1.52 -2.47 | -0.09 0.04 -0.08 | 0.00 0.00 | -1.34 -1.34", "O8 | -5.38 0.01 1.26 | 0.06 0.00 0.00 | 0.00 0.00 | -1.35 -1.35"]}, "curves_in_HSE06": {"columns": "x | Q in u½Å | the cell's energy in eV above its own minimum, of C_O–Fe_Ga(0) | of C_O–Fe_Ga(-1). Brackets mark a point that the curve leaves out, as one charge's electrons are changing their state there or before it, and a dash one that wasn't obtained.", "points": ["-0.35 | -1.43 | 2.688 | (4.273)", "-0.29 | -1.16 | 1.459 | (3.070)", "-0.21 | -0.84 | 0.614 | (2.132)", "-0.18 | -0.71 | 0.398 | (1.877)", "0.00 | 0.00 | 0.000 | (1.270)", "0.17 | 0.67 | 0.154 | (1.111)", "0.33 | 1.34 | 0.433 | 0.876", "0.50 | 2.01 | 0.714 | 0.551", "0.67 | 2.68 | 0.968 | 0.251", "0.83 | 3.35 | 1.202 | 0.062", "1.00 | 4.02 | 1.442 | 0.000", "1.25 | 5.03 | 1.868 | 0.131", "1.54 | 6.18 | 2.500 | 0.590", "1.83 | 7.38 | (3.183) | 1.404", "2.13 | 8.59 | (4.227) | 2.619"]}, "host_crystal": {"primitive_cell_Å": ["0.0000 3.0398 0.0000", "-1.3888 0.0000 5.6410", "6.1283 -1.5199 0.0022"], "supercell_matrix": [[-2, -2, -1], [-4, 1, 0], [1, -1, -2]], "nearest_image_Å": 12.6, "means_over_directions_in_r²SCAN": {"optical_permittivity": 3.78, "static_permittivity": 11.0, "mean_longitudinal_optical_phonon_meV": 80}, "masses_of_one_band_and_valley_in_HSE06": {"electron": {"density_of_states": 0.27, "harmonic_mean": 0.27}, "hole": {"density_of_states": 3.7, "harmonic_mean": 3.6}}}, "notes_on_the_results": {"notes_with_values_in_HSE06_unless_they_name_another_method": ["In r²SCAN the search's lowest C_O–Fe_Ga(0) had a net spin of 3 μB, but that method's values here are at HSE06's spin.", "C_O–Fe_Ga(-1) has opposed moments, and may be a broken-symmetry stand-in for its true spin state.", "In the search for starts this pair at 0 lay above its separated parts at every Fermi level, so there it isn't bound, and would last only while they can't move.", "When the lowest C_O–Fe_Ga(0) was given an electron, it relaxed to a state 0.74 eV above the lowest C_O–Fe_Ga(-1).", "In HSE06, DD-r²SCAN, HISS and r²SCAN the level stops moving along the line before it reaches the valence band. An excited state, which an extended curve may follow, or other motions could still take it there, so this doesn't show that holes are captured slowly.", "In HSE06, DD-r²SCAN and HISS the carrier changes its orbital on the defect between the minima. The curves keep to one orbital, so barriers beyond that change are less sure.", "In HSE06 and HISS an atom moves by over 0.6 Å, so one straight vibration describes the change only roughly."]}, "run_times": ["HSE06 relaxation and search for lower electronic states in our DFT code, 4 runs (170 atoms): 36 to 88 s each on one H100.", "HSE06 in our DFT code: both charges' relaxations, the points of both curves, and the searches for lower electronic states (170 atoms): 451 s on one H100.", "HSE06 relaxation of the perfect supercell, and band edges in the primitive cell, in our DFT code (170 atoms): 19 s on one H200.", "HSE06 electron–phonon couplings with the band edges in our DFT code (170 atoms): 207 s on one H100.", "DD-r²SCAN in our DFT code: both charges' relaxations, the points of both curves, and the searches for lower electronic states (170 atoms): 519 s on one H100.", "DD-r²SCAN relaxation of the perfect supercell, and band edges in the primitive cell, in our DFT code (170 atoms): 17 s on one H200.", "HISS in our DFT code: both charges' relaxations, the points of both curves, and the searches for lower electronic states (170 atoms): 533 s on one H100.", "HISS relaxation of the perfect supercell, and band edges in the primitive cell, in our DFT code (170 atoms): 51 s on one H200.", "r²SCAN in our DFT code: both charges' relaxations, the points of both curves, and the searches for lower electronic states (170 atoms): 1,816 s on 32 vCPUs (Intel Xeon 6975P-C).", "r²SCAN relaxation of the perfect supercell, and band edges in the primitive cell, in our DFT code (170 atoms): 20 s on 32 vCPUs (AMD EPYC)."]}